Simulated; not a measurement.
{"formula": "CsTl2MnCl5", "space_group": "I4/mcm", "property": "phonon spectrum", "method": {"name": "harmonic phonons by finite displacements in r²SCAN+U+rVV10", "program": "The DFT code for the forces and phonopy 4.13 for the interpolation, with our own scripts for the force constants and sums", "known_error": "In our tests of r²SCAN on magnetic insulators, mostly with a U, the highest optical frequency at Γ, without any longitudinal shift, was typically 1% from the measured one and at worst 35% (17 crystals), and the entropy, which lacks the spins' part, up to 22% too low (4)."}, "notes": ["The force constants are from frozen waves at 4 distinct wavevectors, on a superlattice that is at least 17 Å across.", "The LO–TO splitting is from Born charges and ε∞ found by perturbation theory with PBEsol+U, on the crystal as relaxed in PBEsol+U, with a U of 3.9 eV on Mn, so the longitudinal modes and the highest frequency are less sure than the rest.", "The optical frequencies at Γ are without the shift of the longitudinal modes.", "The sums over the modes are given whether or not the crystal survives to each temperature, and leave out anharmonicity, thermal expansion and the spins' part.", "An instability between the calculated wavevectors could be missed, as could a weak one to a uniform strain.", "The Debye temperature is that of a Debye spectrum with the same mean frequency, and can lie far from the usual one, which rests on the sound waves.", "The dispersion's lines are in the reciprocal axes of the conventional cell, and run from Γ up to the wave that doubles the primitive cell. A point with * is interpolated, which is least sure for the lowest branches, and can make a real mode imaginary. At ζ = 0 the longitudinal modes have their shift for that direction.", "Wavevectors q are in the reciprocal axes of the conventional cell.", "The vibrations are calculated without spin–orbit coupling, which can shift them with such heavy atoms.", "The remaining notes are on the crystal's structure and ground state.", "In our tests on five chlorides and bromides, the gap in r²SCAN with a U was up to 1.5 eV too narrow.", "With spin–orbit coupling a gap in r²SCAN+U+rVV10 is usually too narrow, so it needn't be nearer the real one than the gap without.", "r²SCAN+U+rVV10 can choose the wrong magnetic order, or give one to a crystal that really has none."], "structure": {"cell": {"a": 8.507, "c": 14.667}, "sites": [["Cs", "4a", 0, 0, 0.25], ["Tl", "8h", 0.1601, 0.6601, 0], ["Mn", "4b", 0, 0.5, 0.25], ["Cl", "4c", 0, 0, 0], ["Cl", "16l", 0.1526, 0.6526, 0.3508]], "relaxed_in": "r²SCAN+U+rVV10 (U = 1.7 eV on Mn)", "starting_structure": "a calculated one from the Alexandria database"}, "values": {"has_imaginary_modes": false, "highest_frequency_cm-1": 328, "optical_frequencies_at_gamma_cm-1": [18, 30, 30, 31, 32, 32, 42, 44, 44, 44, 48, 49, 49, 51, 60, 65, 65, 82, 82, 86, 86, 86, 86, 89, 92, 92, 92, 92, 93, 95, 95, 96, 102, 106, 106, 115, 122, 122, 124, 129, 132, 137, 137, 268, 268, 284, 284, 284, 284, 301, 302], "highest_longitudinal_frequency_at_gamma_cm-1": 328, "frequencies_at_zone_boundary_cm-1": {"q = (0, 0, 1)": [18, 22, 22, 37, 37, 39, 39, 39, 42, 44, 44, 44, 48, 48, 50, 50, 53, 60, 71, 71, 72, 74, 74, 85, 85, 87, 88, 88, 91, 91, 96, 96, 100, 101, 103, 109, 111, 111, 112, 118, 118, 121, 122, 136, 136, 138, 270, 272, 281, 281, 288, 288, 303, 328], "q = (1/2, 1/2, 0)": [20, 20, 29, 30, 31, 33, 35, 36, 40, 45, 45, 45, 48, 49, 50, 61, 67, 68, 69, 69, 71, 74, 75, 80, 82, 83, 85, 86, 87, 91, 92, 98, 99, 103, 103, 106, 110, 111, 112, 115, 116, 123, 132, 134, 142, 148, 268, 270, 280, 285, 285, 292, 303, 310], "q = (1/2, 0, 1/2)": [21, 21, 26, 26, 32, 32, 38, 38, 42, 42, 44, 44, 47, 47, 54, 54, 60, 60, 71, 71, 76, 76, 80, 80, 83, 83, 88, 88, 91, 91, 97, 97, 102, 102, 108, 108, 111, 111, 114, 114, 124, 124, 133, 133, 135, 135, 269, 269, 282, 282, 291, 291, 307, 307]}, "dispersion_cm-1": {"(ζ, 0, 0)": {"ζ = 0": [0, 0, 0, 18, 30, 31, 32, 32, 36, 42, 44, 44, 48, 49, 49, 49, 51, 60, 65, 72, 82, 82, 86, 86, 86, 89, 92, 92, 92, 92, 93, 95, 95, 96, 99, 102, 106, 115, 122, 122, 124, 129, 132, 133, 137, 141, 268, 268, 284, 284, 284, 300, 301, 302], "ζ = 1/2*": [19, 22, 28, 29, 31, 35, 36, 37, 40, 42, 43, 44, 47, 47, 50, 57, 58, 60, 70, 73, 75, 77, 80, 81, 82, 83, 87, 89, 93, 93, 94, 97, 101, 106, 106, 108, 108, 110, 115, 116, 123, 127, 131, 133, 134, 137, 269, 269, 282, 284, 288, 294, 302, 310], "ζ = 1": [18, 22, 22, 37, 37, 39, 39, 39, 42, 44, 44, 44, 48, 48, 50, 50, 53, 60, 71, 71, 72, 74, 74, 85, 85, 87, 88, 88, 91, 91, 96, 96, 100, 101, 103, 109, 111, 111, 112, 118, 118, 121, 122, 136, 136, 138, 270, 272, 281, 281, 288, 288, 303, 328]}, "(ζ, ζ, 0)": {"ζ = 0": [0, 0, 0, 18, 30, 31, 32, 32, 36, 42, 44, 44, 48, 49, 49, 49, 51, 60, 65, 72, 82, 82, 86, 86, 86, 89, 92, 92, 92, 92, 93, 95, 95, 96, 99, 102, 106, 115, 122, 122, 124, 129, 132, 133, 137, 141, 268, 268, 284, 284, 284, 300, 301, 302], "ζ = 1/4*": [18, 20, 22, 29, 29, 31, 32, 37, 39, 42, 43, 43, 48, 49, 49, 54, 55, 60, 67, 75, 76, 79, 83, 85, 85, 85, 85, 87, 90, 92, 94, 95, 97, 100, 105, 105, 108, 110, 117, 121, 123, 126, 129, 131, 142, 145, 268, 268, 282, 284, 284, 296, 302, 307], "ζ = 1/2": [20, 20, 29, 30, 31, 33, 35, 36, 40, 45, 45, 45, 48, 49, 50, 61, 67, 68, 69, 69, 71, 74, 75, 80, 82, 83, 85, 86, 87, 91, 92, 98, 99, 103, 103, 106, 110, 111, 112, 115, 116, 123, 132, 134, 142, 148, 268, 270, 280, 285, 285, 292, 303, 310]}, "(0, 0, ζ)": {"ζ = 0": [0, 0, 0, 18, 30, 30, 31, 32, 32, 42, 44, 44, 44, 48, 49, 49, 51, 60, 65, 65, 82, 86, 86, 86, 86, 89, 90, 92, 92, 92, 93, 95, 95, 96, 102, 106, 106, 106, 122, 122, 124, 129, 132, 132, 137, 137, 268, 268, 284, 284, 284, 284, 301, 328], "ζ = 1/2*": [16, 16, 18, 29, 32, 32, 35, 36, 36, 42, 44, 44, 48, 49, 49, 51, 52, 57, 67, 67, 76, 82, 82, 85, 85, 89, 90, 91, 91, 92, 96, 96, 99, 99, 101, 102, 108, 108, 120, 120, 121, 125, 126, 136, 137, 137, 269, 270, 281, 281, 287, 287, 302, 328], "ζ = 1": [18, 22, 22, 37, 37, 39, 39, 39, 42, 44, 44, 44, 48, 48, 50, 50, 53, 60, 71, 71, 72, 74, 74, 85, 85, 87, 88, 88, 91, 91, 96, 96, 100, 101, 103, 109, 111, 111, 112, 118, 118, 121, 122, 136, 136, 138, 270, 272, 281, 281, 288, 288, 303, 328]}}, "density_of_states": {"bin_width_cm-1": 20, "percent_of_modes": [2, 13, 16, 10, 19, 14, 9, 2, 0, 0, 0, 0, 0, 4, 7, 3, 0]}, "mean_frequency_cm-1": 108, "mean_frequency_by_element_cm-1": {"Cs": 59, "Tl": 41, "Mn": 172, "Cl": 132}, "debye_temperature_of_the_mean_frequency_K": 208, "widest_gap_cm-1": 120, "branch_groups": [{"branches": 46, "range_cm-1": [0, 148], "kinetic_energy_percent": {"Cl": 53, "Tl": 26, "Cs": 13}}, {"branches": 2, "range_cm-1": [268, 272], "kinetic_energy_percent": {"Cl": 99}}, {"branches": 6, "range_cm-1": [280, 328], "kinetic_energy_percent": {"Cl": 58, "Mn": 41}}], "zero_point_energy_meV_per_atom": 20.1, "vibrational_free_energy_meV_per_atom": {"50 K": 18, "100 K": 9, "200 K": -24, "298 K": -68, "600 K": -248, "1000 K": -546}, "vibrational_entropy_J_per_K_mol_atoms": {"50 K": 11.3, "100 K": 23.3, "200 K": 38.4, "298 K": 47.9, "600 K": 65.0, "1000 K": 77.7}, "isochoric_heat_capacity_J_per_K_mol_atoms": {"50 K": 14.2, "100 K": 20.0, "200 K": 23.2, "298 K": 24.1, "600 K": 24.7, "1000 K": 24.9}, "isochoric_specific_heat_at_298_K_J_per_g_K": 0.28, "mean_on_site_force_constant_N_per_m": {"Cs": 32, "Tl": 25, "Mn": 131, "Cl": 49}, "rms_displacement_along_one_axis_at_298_K_Å": {"Cs": 0.161, "Tl": 0.189, "Mn": 0.147, "Cl": 0.168}, "rms_displacement_along_one_axis_at_0_K_Å": {"Cs": 0.05, "Tl": 0.049, "Mn": 0.054, "Cl": 0.069}, "rms_displacement_by_axis_at_298_K_Å": {"Cs": {"c": 0.186, "perpendicular to c": 0.147}, "Tl": {"c": 0.16, "perpendicular to c": 0.202}, "Mn": {"c": 0.129, "perpendicular to c": 0.156}, "Cl": {"c": 0.164, "perpendicular to c": 0.17}}}, "ground_state": {"method": "r²SCAN+U+rVV10", "program": "dft", "energy_above_hull_meV_per_atom": 27, "magnetic_order": "antiferromagnetic"}, "notes_on_the_results": {"notes": ["The zone's boundary is listed only where a wave doubles the cell. The softest mode there has 100% of its kinetic energy on Tl, and moves the atoms mostly perpendicular to c. Tl moves furthest.", "The forces are those of its calculated antiferromagnetic order at 0 K."]}, "run_times": {"this_property": ["r²SCAN+U+rVV10 single point (18 atoms, 32 k-points, spin-polarised): 85 s on 4 vCPUs (Intel Xeon).", "r²SCAN+U+rVV10 single point, 41 runs (spin-polarised): from 21 s (18 atoms, 32 k-points) to 1.9 min (36 atoms, 16 k-points) on 16 vCPUs, summing to 33 min.", "PBEsol+U single point (18 atoms, 16 k-points, spin-polarised): 13 s on 4 vCPUs (Intel Xeon).", "PBEsol+U relaxation (18 atoms, 16 k-points, spin-polarised, 5 steps): 39 s on 4 vCPUs (Intel Xeon).", "PBEsol+U relaxation (18 atoms, 75 k-points, spin-polarised, 2 steps): 7 s on 16 vCPUs (AMD EPYC).", "PBEsol+U single point with band energies, 2 runs (18 atoms, 75 k-points, spin-polarised): 14 s (bands at 38 k-points) and 21 s (bands at 11 k-points) on 16 vCPUs.", "PBEsol+U single point with band energies (18 atoms, 75 k-points, bands at 6 k-points, spin-polarised): 49 s on 4 vCPUs (Intel Xeon).", "PBEsol+U DFPT permittivity and Born charges with their ground state (18 atoms, 16 k-points, 4×4×4 k-mesh for the density and further k-points of its own for the field's response, spin-polarised): 87 s on 16 vCPUs (Intel Xeon).", "phonopy, phonon spectrum and thermal properties from given force constants (18 atoms): 5 s on 4 vCPUs (Intel Xeon).", "phonopy, phonon density of states from given force constants (18 atoms): 2 s on 4 vCPUs (Intel Xeon).", "phonopy, phonon dispersion from given force constants (18 atoms): 1 s on 4 vCPUs (Intel Xeon).", "Together these used 9.5 vCPU-hours."]}}